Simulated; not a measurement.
{"formula": "Sc3InS", "space_group": "Pm-3m", "property": "orbital make-up of the electronic states", "method": {"name": "r²SCAN, with Löwdin's projections of the states", "program": "our DFT code", "known_error": "In our tests on 61 crystals, our DFT code and VASP agreed within 0.05 eV on a centre and 1 point on a share nine times in ten, but another choice of orbitals often changes a share by 10 to 60% of itself, and typically moves a centre by 0.1 eV, or by 0.3 for an early metal's d and 0.7 for a metal's p."}, "notes": ["Our DFT code projects the states on free atoms' orbitals, made orthogonal by Löwdin's method, and our own script averages over energy, so counts and shares are approximate.", "A shell's centre is the mean energy of the middle 80% of its filled states, over all its element's atoms, and its marks are the means around their 10% and 90% points. Its count includes its share of the bonds, so a formally empty shell has one too.", "Energies are from the Fermi level, and states are counted down to −17 eV. A shell may have gaps between its marks, so its centre is a mean and needn't be a level. Weight in a distant band can pull a mark far out, and the centre too.", "Densities of states are of both spins, and are converged to about 5%, except beside narrow peaks and in dips. Those at the Fermi level are averaged over about 0.1 eV, so beside a steep edge they take in its tail.", "The rest of the states lies in shells that aren't named, such as most elements' outer s, or in no orbital, as between the atoms. Most metals' empty p shells aren't projected on, so their neighbours' counts and shares take in part of that weight.", "The d shell of Sc is wide enough to take in part of the neighbours' states, so its weight in the filled states and at the Fermi level can be too high.", "These states are calculated without spin–orbit coupling, which would split In 5p."], "structure": {"cell": {"a": 4.804}, "sites": [["Sc", "3c", 0, 0.5, 0.5], ["In", "1a", 0, 0, 0], ["S", "1b", 0.5, 0.5, 0.5]], "relaxed_in": "r²SCAN", "starting_structure": "a calculated one from the Alexandria database"}, "values": {"filled_shells": {"Sc 3d": {"electrons_per_atom": 2.0, "centre_eV": -2.16, "lower_mark_eV": -7.2, "upper_mark_eV": -0.3}, "In 5s": {"electrons_per_atom": 1.3, "centre_eV": -5.71, "lower_mark_eV": -7.0, "upper_mark_eV": -4.9}, "In 5p": {"electrons_per_atom": 2.8, "centre_eV": -1.87, "lower_mark_eV": -3.5, "upper_mark_eV": -1.3}, "S 3p": {"electrons_per_atom": 4.5, "centre_eV": -6.07, "lower_mark_eV": -7.0, "upper_mark_eV": -5.3}}, "states_at_the_fermi_level_per_eV_per_atom": 0.49, "mean_states_per_eV_per_atom_in_ranges_from_the_fermi_level": {"−1.5 to 0 eV": 0.58, "−0.3 to 0 eV": 0.46, "0 to 0.3 eV": 0.63, "0 to 1.5 eV": 1.1}, "shares_at_the_fermi_level_percent": {"Sc 3d": 88, "S 3p": 1, "In 5p": 1, "the rest": 10}, "states_at_the_fermi_level_per_eV_per_atom_of_its_element": {"Sc 3d": 0.72, "In 5s": 0.0, "In 5p": 0.016, "S 3p": 0.03}}, "ground_state": {"method": "r²SCAN", "program": "our DFT code", "energy_above_hull_meV_per_atom": 112, "magnetic_order": "none"}, "notes_on_the_results": {"notes": ["Within 1.5 eV of the Fermi level the density of states, per eV and atom and averaged over about 0.1 eV, is highest (2.53) at +1.05 eV. It stays above half of that from +0.93 to +1.23 eV. Within 1.5 eV of the Fermi level it is lowest (0.25) at −0.95 eV.", "The remaining notes are on the crystal's structure and ground state.", "Another structure of this formula, one from Alexandria in space group Pnma, lies 104 meV per atom below the crystal."]}, "run_times": {"this_property": ["Our DFT code, r²SCAN single point with density of states (5 atoms, 8×8×8 k-mesh, 14×14×14 k-mesh for the density of states): 10 s on 4 vCPUs (AMD EPYC)."]}}